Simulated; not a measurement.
{"formula": "Sc3Zr3RuBi2", "space_group": "P-62m", "property": "orbital make-up of the electronic states", "method": {"name": "r²SCAN, with Löwdin's projections of the states", "program": "our DFT code", "known_error": "In our tests on 61 crystals, our DFT code and VASP agreed within 0.05 eV on a centre and 1 point on a share nine times in ten, but another choice of orbitals often changes a share by 10 to 60% of itself, and typically moves a centre by 0.1 eV, or by 0.3 for an early metal's d and 0.7 for a metal's p."}, "notes": ["Our DFT code projects the states on free atoms' orbitals, made orthogonal by Löwdin's method, and our own script averages over energy, so counts and shares are approximate.", "A shell's centre is the mean energy of the middle 80% of its filled states, over all its element's atoms, and its marks are the means around their 10% and 90% points. Its count includes its share of the bonds, so a formally empty shell has one too.", "Energies are from the Fermi level, and states are counted down to −12 eV, or −17 for Sc 3d, Zr 4d, Bi 6s and Bi 6p. A shell may have gaps between its marks, so its centre is a mean and needn't be a level. Weight in a distant band can pull a mark far out, and the centre too.", "Densities of states are of both spins, and are converged to about 5%, except beside narrow peaks and in dips. Those at the Fermi level are averaged over about 0.1 eV, so beside a steep edge they take in its tail.", "The rest of the states lies in shells that aren't named, such as most elements' outer s, or in no orbital, as between the atoms. Most metals' empty p shells aren't projected on, so their neighbours' counts and shares take in part of that weight.", "The d shell of Sc is wide enough to take in part of the neighbours' states, so its weight in the filled states and at the Fermi level can be too high.", "These states are calculated without spin–orbit coupling, which would split Bi 6p."], "values": {"filled_shells": {"Sc 3d": {"electrons_per_atom": 1.8, "centre_eV": -1.62, "lower_mark_eV": -3.5, "upper_mark_eV": -0.2}, "Zr 4d": {"electrons_per_atom": 3.2, "centre_eV": -1.57, "lower_mark_eV": -4.3, "upper_mark_eV": -0.2}, "Ru 4d": {"electrons_per_atom": 7.5, "centre_eV": -2.4, "lower_mark_eV": -3.0, "upper_mark_eV": -1.4}, "Bi 6s": {"electrons_per_atom": 1.6, "centre_eV": -11.65, "lower_mark_eV": -12.1, "upper_mark_eV": -9.9}, "Bi 6p": {"electrons_per_atom": 3.7, "centre_eV": -3.39, "lower_mark_eV": -4.8, "upper_mark_eV": -1.5}}, "states_at_the_fermi_level_per_eV_per_atom": 0.85, "mean_states_per_eV_per_atom_in_ranges_from_the_fermi_level": {"−1.5 to 0 eV": 0.83, "−0.3 to 0 eV": 1.16, "0 to 0.3 eV": 0.59, "0 to 1.5 eV": 0.8}, "shares_at_the_fermi_level_percent": {"Zr 4d": 52, "Sc 3d": 27, "Ru 4d": 10, "Bi 6p": 2, "the rest": 9}, "states_at_the_fermi_level_per_eV_per_atom_of_its_element": {"Sc 3d": 0.69, "Zr 4d": 1.31, "Ru 4d": 0.76, "Bi 6s": 0.009, "Bi 6p": 0.077}}, "structure": {"cell": {"a": 7.819, "c": 3.813}, "sites": [["Sc", "3f", 0.2371, 0, 0], ["Zr", "3g", 0.6116, 0, 0.5], ["Ru", "1b", 0, 0, 0.5], ["Bi", "2c", "1/3", "2/3", 0]], "relaxed_in": "r²SCAN", "starting_structure": "a calculated one from the Open Quantum Materials Database"}, "ground_state": {"method": "r²SCAN", "program": "our DFT code", "energy_above_hull_meV_per_atom": 107, "magnetic_order": "none"}, "notes_on_the_results": {"notes": ["Within 1.5 eV of the Fermi level the density of states, per eV and atom and averaged over about 0.1 eV, is highest (1.27) at +0.65 eV. It stays above half of that from +0.38 to +0.93 eV. Within 1.5 eV of the Fermi level it is lowest (0.35) at the lower end of that range."]}, "run_times": {"this_property": ["Our DFT code, r²SCAN single point with density of states (9 atoms, 324 k-points, 1,700-point k-mesh for the density of states): 52 s on 16 vCPUs (Intel Xeon)."]}}